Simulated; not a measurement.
{"material": "HfO2 with C on 3.12% of the cation sites, stress-free", "wanted": "its permittivity, stiffness and piezoelectric constants", "series": ["HfO2 with 1 X on cation sites, in a cell of 32 formula units, stress-free: the element X changes", "Fluorite oxides with 1 C on cation sites, in a cell of 32 formula units, stress-free: the host changes", "HfO2 with n C on cation sites, in a cell of 32 formula units, stress-free: the number n changes"], "method": "Plane-wave PAW DFT in our DFT code, at 0 K, in a neutral periodic cell of 32 formula units, Hf31CO64, with a smooth cutoff centred at 570 eV (510 in HSE06). Structures were searched with the learned potential PET-MAD, and relaxed on the forces of r²SCAN+rVV10. The cations are in one fixed quasi-random arrangement. The search for the tetragonal phase leans against forms in which Hf and Zr lose their eighth bond, so such a form can lie lower. The cell's edges are relaxed and its angles held, but for the monoclinic one. Values in r²SCAN, PBEsol, LDA and HSE06 are each relaxed again in that functional, on its own lattice. Gaps are between the last filled and the first empty level on four k-points that include Γ, after a search for lower electronic states. Optical permittivities and Born charges are by perturbation theory, on k-points that our DFT code refines. The ions' harmonic response, the stiffness and the Berry phases are by finite differences on the k-point (¼, ¼, ¼), and in HSE06 on those four points.", "definitions": "Permittivities are relative and at fixed strain, stiffnesses are at fixed field, and piezoelectric constants are the proper ones. All are those of one domain, with no part from moving walls, hopping defects or a change of phase. Axes 1, 2 and 3 are x, y and z, which lie along or near each cell's a, b and c. In the polar phase a is the long axis, and c points along the polarisation as counted from the fluorite structure. The tetragonal phase has a cell like the fluorite's, and its fourfold axis is that of its largest shift, which is usually a. d33f is along c, with the plane across it clamped. A mean is a third of the trace. The effective polar frequency is that at which one vibration with all the Born charges' strength would give the ions' part of the permittivity. The shifts are means along axis 3, for a field or a strain along it, and linearity is tested only there. Coordinations are Hoppe's effective ones.", "known_errors": ["Mean errors of r²SCAN+rVV10 against measurements at room temperature, with marks that were set beforehand: monoclinic and polar fluorites' static permittivity, 17% on 4 values (mark 25%); bulk yttria-stabilised zirconia's static permittivity, 21% on 4 values (mark 20%) and 44% on 1 change with doping, which misses; doped tetragonal and cubic films' static permittivity, 41% on 6 values (mark 25%), which misses; yttria-stabilised zirconia's optical permittivity, 9% on 1 value (mark 10%).", "For HfO2 and its alloys alone, the sizes were off by these amounts: static permittivity −31 to +145% (8 values).", "For ZrO2 and its alloys alone, the sizes were off by these amounts: static permittivity −11 to +27% (6 values); optical permittivity +9% (1 value).", "Laboratories differ by up to about half on these permittivities. Stiffnesses, piezoelectric constants, strained films and uncompensated vacancies weren't checked against measurements.", "Against denser k-meshes, in one or two doped cells, the semilocal permittivities, stiffnesses and e33 moved by 0.2% at most, and the shears' e by under 2%, but the one k-point splits tetragonal HfO2's two equal principal values by up to 6%.", "In 16 polar cells VASP, along our DFT code's patterns of shifts, differed on average by 2.9% in the ions' part of ε33, 3.7% in e33 and 0.6% in C33.", "In 3 doped hafnias, the standard deviation between two or three quasi-random arrangements was 0 to 2% in the monoclinic phase's mean static permittivity, 1 to 5% in the polar one's, 18 to 39% in the tetragonal one's and 7 to 43% in e33.", "In 5 doped zirconias, the standard deviation between two or three quasi-random arrangements was 0 to 1% in the monoclinic phase's mean static permittivity, 1 to 10% in the polar one's, 2 to 7% in the tetragonal one's and 3 to 32% in e33."], "doubts": ["Some of these results are doubtful; see the notes after them."], "phases": {"polar orthorhombic (Pca2₁)": {"mean_static_permittivity": {"r²SCAN+rVV10": 20.2, "r²SCAN": 20.9, "PBEsol": 21.5, "LDA": 20.4, "HSE06": 20.2}, "static_permittivity_11_22_33": {"r²SCAN+rVV10": [18.4, 21.0, 21.3], "r²SCAN": [18.9, 21.8, 22.1], "PBEsol": [19.6, 22.7, 22.3], "LDA": [18.6, 21.6, 20.9], "HSE06": [18.1, 20.8, 21.6]}, "mean_optical_permittivity": {"r²SCAN+rVV10": 4.66, "r²SCAN": 4.63, "PBEsol": 5.05, "LDA": 5.08, "HSE06": 4.35}, "e33_C_per_m2": {"r²SCAN+rVV10": -1.07, "r²SCAN": -0.97, "PBEsol": -1.02, "LDA": -1.14, "HSE06": -0.99}, "e31_C_per_m2": {"r²SCAN+rVV10": -1.41, "r²SCAN": -1.68, "PBEsol": -1.4, "LDA": -1.12, "HSE06": -1.72}, "e32_C_per_m2": {"r²SCAN+rVV10": -1.28, "r²SCAN": -1.31, "PBEsol": -1.25, "LDA": -1.19, "HSE06": -1.28}, "e15_C_per_m2": {"r²SCAN+rVV10": -0.22, "r²SCAN": -0.28, "PBEsol": -0.22, "LDA": -0.15, "HSE06": -0.3}, "e24_C_per_m2": {"r²SCAN+rVV10": 0.53, "r²SCAN": 0.51, "PBEsol": 0.56, "LDA": 0.59, "HSE06": 0.43}, "d33_pm_per_V": {"r²SCAN+rVV10": -1.3, "r²SCAN": -0.9, "PBEsol": -1.2, "LDA": -1.7, "HSE06": -0.9}, "d31_pm_per_V": {"r²SCAN+rVV10": -2.5, "r²SCAN": -3.7, "PBEsol": -2.7, "LDA": -1.5, "HSE06": -4.0}, "d32_pm_per_V": {"r²SCAN+rVV10": -1.9, "r²SCAN": -1.8, "PBEsol": -1.9, "LDA": -1.8, "HSE06": -1.6}, "d15_pm_per_V": {"r²SCAN+rVV10": -2.4, "r²SCAN": -3.3, "PBEsol": -2.6, "LDA": -1.6, "HSE06": -3.7}, "d24_pm_per_V": {"r²SCAN+rVV10": 5.9, "r²SCAN": 5.8, "PBEsol": 6.8, "LDA": 6.8, "HSE06": 4.8}, "d33f_pm_per_V": {"r²SCAN+rVV10": -2.68, "r²SCAN": -2.44, "PBEsol": -2.67, "LDA": -2.86, "HSE06": -2.47}, "C11_C22_C33_GPa": {"r²SCAN+rVV10": [389, 396, 399], "r²SCAN": [365, 392, 398], "PBEsol": [370, 376, 381], "LDA": [407, 396, 398], "HSE06": [357, 396, 401]}, "C23_C13_C12_GPa": {"r²SCAN+rVV10": [131, 118, 147], "r²SCAN": [129, 109, 136], "PBEsol": [127, 116, 141], "LDA": [136, 133, 159], "HSE06": [128, 104, 132]}, "C44_C55_C66_GPa": {"r²SCAN+rVV10": [90, 91, 128], "r²SCAN": [88, 85, 123], "PBEsol": [83, 84, 120], "LDA": [88, 93, 130], "HSE06": [90, 83, 122]}, "Hill_bulk_and_shear_moduli_GPa": {"r²SCAN+rVV10": [219, 112], "r²SCAN": [211, 109], "PBEsol": [210, 105], "LDA": [228, 112], "HSE06": [209, 109]}, "gap_eV": {"r²SCAN+rVV10": 4.38, "r²SCAN": 4.42, "PBEsol": 3.82, "LDA": 3.73, "HSE06": 5.64}, "lattice_constants_A": {"r²SCAN+rVV10": [5.23, 5.023, 5.046], "r²SCAN": [5.246, 5.036, 5.062], "PBEsol": [5.227, 5.024, 5.045], "LDA": [5.18, 4.983, 5.001], "HSE06": [5.246, 5.041, 5.064]}, "what_explains_them_in_r²SCAN+rVV10": {"volume_per_cation_site_A3": 33.14, "density_g_per_cm3": 10.286, "by_element": {"C": {"coordination": 3.0, "bond_A": 1.289, "bader_charge_e": 2.36, "mean_born_charge_e": 2.53, "shift_against_O_pm_per_MV_per_cm": -0.41, "shift_against_O_pm_per_percent_of_strain": -0.4}, "Hf": {"coordination": 6.7, "bond_A": 2.129, "bader_charge_e": 2.73, "mean_born_charge_e": 5.18, "shift_against_O_pm_per_MV_per_cm": 0.7, "shift_against_O_pm_per_percent_of_strain": -0.84}, "O": {"coordination": 3.3, "bond_A": 2.086, "bader_charge_e": -1.36, "mean_born_charge_e": -2.55}}, "largest_shear_stress_that_the_held_shape_leaves_GPa": 0.5, "anions'_mean_polar_shift_A": 0.274, "effective_polar_frequency_per_cm": 316, "ions'_part_of_the_permittivity_33": {"linear": 16.7, "between fields of ±1 MV/cm": 16.7}, "with_the_ions_clamped": {"e33_C_per_m2": 0.59, "C33_GPa": 463}, "ions'_part_of_e33_C_per_m2": {"linear": -1.66, "between strains of ±0.5%": -1.66}}}, "tetragonal (P4₂/nmc)": {"mean_static_permittivity": {"r²SCAN+rVV10": 28.5, "r²SCAN": 29.7, "PBEsol": 29.7, "LDA": 27.4, "HSE06": 28.6}, "static_permittivity's_principal_values": {"r²SCAN+rVV10": [19.0, 30.9, 35.5], "r²SCAN": [18.9, 32.8, 37.3], "PBEsol": [20.2, 31.9, 37.0], "LDA": [20.1, 29.2, 32.8], "HSE06": [18.9, 30.6, 36.3]}, "mean_optical_permittivity": {"r²SCAN+rVV10": 4.66, "r²SCAN": 4.62, "PBEsol": 5.05, "LDA": 5.08, "HSE06": 4.35}, "Hill_bulk_and_shear_moduli_GPa": {"r²SCAN+rVV10": [196, 67]}, "gap_eV": {"r²SCAN+rVV10": 4.91, "r²SCAN": 4.96, "PBEsol": 4.33, "LDA": 4.25, "HSE06": 6.15}, "lattice_constants_A": {"r²SCAN+rVV10": [5.192, 5.045, 5.076], "r²SCAN": [5.214, 5.058, 5.09], "PBEsol": [5.184, 5.045, 5.078], "LDA": [5.125, 5.003, 5.035], "HSE06": [5.207, 5.061, 5.092]}, "share_of_Hf_and_Zr_with_eight_bonds_of_those_that_vacancies_allow": {"r²SCAN+rVV10": 0.48, "r²SCAN": 0.39, "PBEsol": 0.42, "LDA": 0.45, "HSE06": 0.35}, "what_explains_them_in_r²SCAN+rVV10": {"volume_per_cation_site_A3": 33.24, "density_g_per_cm3": 10.256, "by_element": {"C": {"coordination": 3.0, "bond_A": 1.295, "bader_charge_e": 2.36, "mean_born_charge_e": 2.68, "shift_against_O_pm_per_MV_per_cm": -1.24}, "Hf": {"coordination": 6.5, "bond_A": 2.126, "bader_charge_e": 2.73, "mean_born_charge_e": 5.21, "shift_against_O_pm_per_MV_per_cm": 1.21}, "O": {"coordination": 3.2, "bond_A": 2.087, "bader_charge_e": -1.36, "mean_born_charge_e": -2.56}}, "largest_shear_stress_that_the_held_shape_leaves_GPa": 1.2, "anions'_mean_tetragonal_shift_along_a_b_c_A": [0.3, 0.03, 0.04], "effective_polar_frequency_per_cm": 256, "ions'_part_of_the_permittivity_33": {"linear": 28.3, "between fields of ±1 MV/cm": 28.4}}}, "monoclinic (P2₁/c)": {"mean_static_permittivity": {"r²SCAN+rVV10": 16.6, "r²SCAN": 17.0, "PBEsol": 17.5, "LDA": 16.7, "HSE06": 16.4}, "static_permittivity's_principal_values": {"r²SCAN+rVV10": [14.2, 17.3, 18.3], "r²SCAN": [14.6, 17.7, 18.7], "PBEsol": [15.0, 18.2, 19.4], "LDA": [14.3, 17.4, 18.5], "HSE06": [14.3, 16.9, 17.9]}, "mean_optical_permittivity": {"r²SCAN+rVV10": 4.5, "r²SCAN": 4.47, "PBEsol": 4.86, "LDA": 4.89, "HSE06": 4.19}, "Hill_bulk_and_shear_moduli_GPa": {"r²SCAN+rVV10": [203, 99]}, "gap_eV": {"r²SCAN+rVV10": 4.48, "r²SCAN": 4.52, "PBEsol": 3.9, "LDA": 3.83, "HSE06": 5.69}, "lattice_constants_A": {"r²SCAN+rVV10": [5.28, 5.11, 5.162], "r²SCAN": [5.304, 5.131, 5.165], "PBEsol": [5.283, 5.115, 5.16], "LDA": [5.234, 5.069, 5.12], "HSE06": [5.308, 5.143, 5.162]}, "what_explains_them_in_r²SCAN+rVV10": {"angles_deg": [90.0, 90.0, 99.4], "volume_per_cation_site_A3": 34.35, "density_g_per_cm3": 9.922, "by_element": {"C": {"coordination": 3.0, "bond_A": 1.284, "bader_charge_e": 2.39, "mean_born_charge_e": 2.66, "shift_against_O_pm_per_MV_per_cm": -0.1}, "Hf": {"coordination": 6.7, "bond_A": 2.124, "bader_charge_e": 2.72, "mean_born_charge_e": 5.11, "shift_against_O_pm_per_MV_per_cm": 0.49}, "O": {"coordination": 3.3, "bond_A": 2.083, "bader_charge_e": -1.36, "mean_born_charge_e": -2.52}}, "largest_shear_stress_that_the_held_shape_leaves_GPa": 0.3, "effective_polar_frequency_per_cm": 353, "ions'_part_of_the_permittivity_33": {"linear": 12.8, "between fields of ±1 MV/cm": 12.8}}}}, "changes": {"from": "HfO2, stress-free", "the polar phase's mean static permittivity": {"r²SCAN+rVV10": -0.7, "r²SCAN": -0.7, "PBEsol": -0.8, "LDA": -0.7, "HSE06": -0.6, "methods_agree_on_the_sign": "yes"}, "the polar phase's e33, in C/m²": {"r²SCAN+rVV10": 0.33, "r²SCAN": 0.3, "PBEsol": 0.32, "LDA": 0.33, "HSE06": 0.31, "methods_agree_on_the_sign": "yes"}, "the polar phase's d33 with its plane clamped, in pm/V": {"r²SCAN+rVV10": 0.74, "r²SCAN": 0.66, "PBEsol": 0.75, "LDA": 0.78, "HSE06": 0.64, "methods_agree_on_the_sign": "yes"}, "the tetragonal phase's mean static permittivity": {"r²SCAN+rVV10": -51.1, "r²SCAN": -92.4, "PBEsol": -55.7, "LDA": -28.8, "HSE06": -52.7, "methods_agree_on_the_sign": "yes"}, "the monoclinic phase's mean static permittivity": {"r²SCAN+rVV10": -0.7, "r²SCAN": -0.6, "PBEsol": -0.7, "LDA": -0.8, "HSE06": -0.6, "methods_agree_on_the_sign": "yes"}}, "r²SCAN+rVV10_structure_of_the_polar_phase": {"cell_A": [[10.459, 0.0, 0.0], [0.0, 10.046, 0.0], [0.0, 0.0, 10.093]], "fractional_positions": {"C": "0.9449 0.1033 0.9874", "Hf": "0.9862 0.9854 0.5032; 0.0182 0.7623 0.7608; 0.0182 0.7589 0.2439; 0.9835 0.4861 0.9985; 0.9878 0.4949 0.4969; 0.0221 0.2628 0.7423; 0.0123 0.2560 0.2569; 0.7648 0.9799 0.7565; 0.7706 0.9766 0.2542; 0.7405 0.7577 0.0023; 0.7344 0.7546 0.5035; 0.7699 0.4907 0.7479; 0.7674 0.4894 0.2501; 0.7250 0.2674 0.9964; 0.7378 0.2523 0.5005; 0.4855 0.9862 0.0020; 0.4827 0.9857 0.5007; 0.5174 0.7534 0.7526; 0.5175 0.7540 0.2505; 0.4827 0.4917 0.0024; 0.4856 0.4871 0.4984; 0.5184 0.2522 0.7473; 0.5186 0.2530 0.2517; 0.2658 0.9828 0.7552; 0.2658 0.9828 0.2511; 0.2328 0.7591 0.9997; 0.2323 0.7535 0.5019; 0.2683 0.4898 0.7488; 0.2653 0.4857 0.2474; 0.2407 0.2530 0.9914; 0.2372 0.2520 0.4974", "O": "0.8637 0.8461 0.8708; 0.8847 0.8540 0.6284; 0.8687 0.8526 0.3835; 0.8694 0.8355 0.1378; 0.9359 0.5848 0.8207; 0.8177 0.5865 0.5676; 0.9346 0.5853 0.3165; 0.8140 0.5775 0.0646; 0.8679 0.3488 0.8711; 0.8891 0.3570 0.6210; 0.8684 0.3511 0.3740; 0.8810 0.3445 0.1236; 0.9419 0.0949 0.8595; 0.8266 0.0932 0.5891; 0.9321 0.0852 0.3221; 0.8367 0.0861 0.0494; 0.6181 0.8904 0.8776; 0.6346 0.8913 0.6284; 0.6202 0.8904 0.3767; 0.6341 0.8972 0.1251; 0.6836 0.6551 0.8166; 0.5662 0.6567 0.5686; 0.6848 0.6561 0.3215; 0.5675 0.6594 0.0698; 0.6170 0.3915 0.8749; 0.6377 0.3886 0.6246; 0.6189 0.3887 0.3755; 0.6299 0.3953 0.1261; 0.6857 0.1551 0.8225; 0.5705 0.1535 0.5687; 0.6881 0.1539 0.3183; 0.5741 0.1555 0.0711; 0.3742 0.8486 0.8779; 0.3828 0.8501 0.6274; 0.3688 0.8479 0.3765; 0.3886 0.8528 0.1262; 0.4353 0.5840 0.8195; 0.3184 0.5845 0.5693; 0.4350 0.5829 0.3165; 0.3157 0.5834 0.0699; 0.3686 0.3512 0.8736; 0.3869 0.3490 0.6225; 0.3673 0.3505 0.3726; 0.3855 0.3477 0.1225; 0.4344 0.0867 0.8218; 0.3176 0.0839 0.5669; 0.4354 0.0846 0.3200; 0.3122 0.0845 0.0678; 0.1298 0.8877 0.8734; 0.1321 0.8938 0.6261; 0.1180 0.8905 0.3786; 0.1454 0.8757 0.1360; 0.1837 0.6517 0.8214; 0.0670 0.6584 0.5749; 0.1830 0.6497 0.3266; 0.0681 0.6488 0.0716; 0.1179 0.3900 0.8729; 0.1372 0.3907 0.6231; 0.1168 0.3889 0.3743; 0.1326 0.3733 0.1224; 0.1862 0.1596 0.8118; 0.0687 0.1576 0.5685; 0.1810 0.1548 0.3140; 0.0427 0.1428 0.0509"}}, "notes_on_the_results": {"doubts": ["In every method the tetragonal cell has distorted with the cell's own period, and only 35 to 48% of the Hf and Zr that could have eight bonds keep them. That can halve its permittivity."]}, "run_times": ["one phase's search with PET-MAD, and its r²SCAN+rVV10 relaxations in our DFT code, 6 runs (96 atoms): 243 to 1,315 s each on 8 vCPUs (AMD EPYC).", "r²SCAN+rVV10 relaxations and responses to fields and strains, for 3 phases, in our DFT code (96 atoms): 4,321 s on 16 vCPUs (AMD EPYC).", "the phases relaxed again in r²SCAN, in our DFT code, with steps from PET-MAD (96 atoms): 172 s on 8 vCPUs (AMD EPYC).", "r²SCAN relaxations and responses to fields and strains, for 3 phases, in our DFT code (96 atoms): 2,089 s on 16 vCPUs (AMD EPYC).", "the phases relaxed again in PBEsol, in our DFT code, with steps from PET-MAD (96 atoms): 188 s on 8 vCPUs (AMD EPYC).", "PBEsol relaxations and responses to fields and strains, for 3 phases, in our DFT code (96 atoms): 2,122 s on 16 vCPUs (AMD EPYC).", "the phases relaxed again in LDA, in our DFT code, with steps from PET-MAD (96 atoms): 214 s on 8 vCPUs (AMD EPYC).", "LDA relaxations and responses to fields and strains, for 3 phases, in our DFT code (96 atoms): 1,775 s on 16 vCPUs (AMD EPYC).", "HSE06 relaxations and responses to fields and strains, for 3 phases, in our DFT code (96 atoms): 514 s on one H200."]}